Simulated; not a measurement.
{"formula": "La2CrAl3", "space_group": "P6_3/mmc", "property": "relaxed structure and formation energy", "method": {"name": "r²SCAN", "program": "dft", "known_error": "On magnetic metals in our tests, it missed measured formation enthalpies by 0.08 eV per atom and volumes by 2% on average. Its competing phases and elements may have used any of our builds. Put on one zero, their energies agreed within 0.13 meV per atom in nine of ten, but about one magnetic run in fifty ended in another state."}, "notes": ["A learned potential took the relaxation's first steps, and DFT finished it. No distortion of lower symmetry was looked for, except any that an order of spins or orbitals brings, so the crystal may be unstable against one.", "The hull is built from a list of measured and predicted phases of these elements, in the same method. Most of those were relaxed by a learned potential and then loosely by DFT, which in a few left the potential's cell as it was.", "In our tests the cohesive energies of 22 transition metals missed by 0.4 eV per atom on average, and a compound carries its elements' errors in proportion.", "The states at the Fermi level are averaged over about 0.1 eV.", "Our list of phases has no other structure of this formula, so none was compared.", "r²SCAN puts the magnetic metals Cr, Fe and Co too low in energy beside many of their compounds, so one that has been made can seem unstable, most of all where that element is among its competing phases. In our tests, the formation energies of CoSb, Co₂P, Zr₂Co, HfCo₂, FeGe, FeSi and Cr₃Si lay about 0.1 to 0.2 eV per atom above measured ones, but those of Pt's alloys with Cr or Fe (CrPt₃, FePt, FePt₃ and Fe₃Pt) lay about as far below.", "r²SCAN can give a metal moments that are too large, or that the real one lacks, and can choose the wrong order."], "structure": {"cell": {"a": 5.829, "c": 9.16}, "sites": [["La", "4f", "1/3", "2/3", 0.0686], ["Cr", "2a", 0, 0, 0], ["Al", "6h", 0.8334, 0.6668, 0.25]], "relaxed_in": "r²SCAN", "before_relaxation": {"source": "a calculated one from the Alexandria database", "space_group": "P6_3/mmc", "cell": {"a": 5.8, "c": 9.126}, "sites": [["La", "4f", "1/3", "2/3", 0.0562], ["Cr", "2a", 0, 0, 0], ["Al", "6h", 0.8385, 0.677, 0.25]]}}, "values": {"formation_energy_eV_per_atom": -0.39, "energy_above_hull_meV_per_atom": 36, "cohesive_energy_eV_per_atom": 4.08, "band_gap_eV": 0.0, "states_at_fermi_level_per_eV_per_atom": 0.32, "unenhanced_sommerfeld_coefficient_mJ_per_K2_per_mol_of_atoms": 0.74, "density_g_per_cm3": 5.06, "volume_Å3_per_atom": 22.46, "magnetic_order": "antiferromagnetic", "kind_of_order_is_decided_in_this_method": true, "net_moment_μB_per_formula_unit": 0.0, "dimensions_of_bonding": 3, "is_polar": false, "nearest_neighbours_Å": {"Cr–Al": 2.84, "La–La": 3.32}, "neighbours": {"La": "4 La (1 at 3.32 and 3 at 3.59 Å), 9 Al (6 at 3.35 and 3 at 3.37 Å) and 3 Cr at 3.42 Å", "Cr": "6 Al at 2.84 Å and 6 La at 3.42 Å [icosahedron]", "Al": "2 Cr at 2.84 Å, 4 Al (2 at 2.91 and 2 at 2.92 Å) and 6 La (4 at 3.35 and 2 at 3.37 Å) [icosahedron]"}, "lowest_mixture_of_other_formulas": [{"formula": "LaAl2", "space_group": "Fd-3m", "share_of_atoms": 0.5, "formation_energy_eV_per_atom": -0.541, "structure_is_from": "the Materials Project"}, {"formula": "LaAl", "space_group": "Cmcm", "share_of_atoms": 0.333, "formation_energy_eV_per_atom": -0.466, "structure_is_from": "the Materials Project"}, {"formula": "Cr", "share_of_atoms": 0.167}], "energy_above_that_mixture_meV_per_atom": 36}, "notes_on_the_results": {"notes": ["The formation energy is relative to double hcp La, antiferromagnetic bcc Cr and fcc Al."]}, "run_times": {"relaxation_and_ground_state": ["The learned potential PET-OMat, first guess at the structure, which DFT may not use (12 atoms): 7 s on 4 vCPUs (AMD EPYC).", "r²SCAN single point, 5 runs (12 atoms, spin-polarised): from 20 s (48 k-points) to 38 s (288 k-points, light settings) on 4 vCPUs (Intel Xeon), summing to 2.4 min.", "r²SCAN single point, 7 runs (spin-polarised): from 7 s (24 atoms, 120 k-points, light settings) to 22 s (24 atoms, 147 k-points, light settings) on 16 vCPUs, summing to 1.8 min.", "r²SCAN relaxation, 2 runs (12 atoms, 196 k-points, spin-polarised, 5 steps): 19 to 48 s each on 16 vCPUs (Intel Xeon).", "r²SCAN single point with band energies (12 atoms, 486 k-points, bands at 125 k-points, spin-polarised): 37 s on 16 vCPUs (Intel Xeon).", "Together these used 66 vCPU-minutes."]}}